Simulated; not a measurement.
{"formula": "Rb3Hg2MnCl9", "space_group": "P-3m1", "property": "effective masses", "method": {"name": "r²SCAN+U+rVV10 without spin–orbit coupling or phonons, as the bare bands' conductivity masses, averaged over each edge's carriers at 300 K", "program": "The DFT code and BoltzTraP2 26.3.1", "known_error": "We have no test on magnets, whose masses depend strongly on the functional and the U."}, "notes": ["A carrier's mass is the harmonic mean over directions.", "The distance to the next band is the least at one k-point, among the states within 0.1 eV of the edge.", "The masses are averaged over magnetic domains.", "Spin–orbit coupling on its heavy atoms can change the masses markedly.", "The moments are held in their order, which a real crystal may have lost at 300 K. Another order, even of nearly the same energy, can halve or double a heavy mass.", "These masses can depend strongly on the U, and with the same U two codes differed by a quarter in one of our tests. Real carriers in such a crystal may hop as small polarons, which are left out.", "The remaining notes are on the crystal's structure and ground state.", "A non-collinear magnetic order, of which none was calculated, may be lower.", "In our tests on five chlorides and bromides, the gap in r²SCAN with a U was up to 1.5 eV too narrow.", "r²SCAN+U+rVV10 can choose the wrong magnetic order, or give one to a crystal that really has none."], "caution": "Some of these results are doubtful; see the notes after them.", "values": {"electron_mass_mₑ": 0.24, "electron_masses_by_direction_mₑ": {"in the ab plane": 0.23, "along c": 0.28}, "electron_density_of_states_mass_mₑ": 0.24, "effective_density_of_conduction_states_at_300_K_per_cm3": 2.9e+18, "distance_to_the_next_conduction_band_of_its_spin_eV": 1.87, "hole_mass_mₑ": 0.57, "hole_masses_by_direction_mₑ": {"in the ab plane": 0.56, "along c": 0.58}, "hole_density_of_states_mass_mₑ": 1.3, "effective_density_of_valence_states_at_300_K_per_cm3": 3.9e+19, "distance_to_the_next_valence_band_of_its_spin_eV": 0.28}, "structure": {"cell": {"a": 7.313, "c": 8.964}, "sites": [["Rb", "1a", 0, 0, 0], ["Rb", "2d", "1/3", "2/3", 0.3319], ["Hg", "2d", "1/3", "2/3", 0.8262], ["Mn", "1b", 0, 0, 0.5], ["Cl", "3e", 0.5, 0, 0], ["Cl", "6i", 0.1618, 0.8382, 0.6603]], "relaxed_in": "r²SCAN+U+rVV10 (U = 1.7 eV on Mn)", "starting_structure": "a calculated one from the Alexandria database"}, "ground_state": {"method": "r²SCAN+U+rVV10", "program": "dft", "energy_above_hull_meV_per_atom": 31, "magnetic_order": "antiferromagnetic"}, "notes_on_the_results": {"notes": ["The gap of these bands, 0.48 eV, is well under HSE06's, 1.15, so a light band's mass is probably too light.", "The real crystal may be a metal, without these band edges.", "The magnetic cell is twice as large as the crystal's primitive cell. That folds the bands, so the next band can be the same one, brought from another wavevector."]}, "run_times": {"this_property": ["r²SCAN+U+rVV10 single point with band energies, 7 runs (30 atoms, 72 k-points, spin-polarised): from 28 s (bands at 1 k-point) to 6.5 min (bands at 257 k-points) on 16 vCPUs, summing to 26 min.", "BoltzTraP2, band interpolation and Boltzmann transport (30 atoms, 6 bands, 667 irreducible k-points): 13 s on 4 vCPUs (AMD EPYC).", "Together these used 6.8 vCPU-hours."]}}